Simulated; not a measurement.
{"fragment": "SiH4", "formula": "SiH4", "covered_by": "Cl*, 14 in the cell, or 8.8 a nm²", "face": "MnP-type RhSi(011)", "about": "Part of a network of reactions for the thermal atomic layer deposition of RhSi on itself. The slab was cut from the crystal at rev-vdW-DF2's lattice (a = 5.570, b = 3.107, c = 6.393 Å), and is 7.0 Å thick, with its lowest 50% of atoms held and Si outermost. In rev-vdW-DF2 it had the lowest surface energy of 38 endings of 9 low-index faces that aren't polar, each in its smallest cell, at chemical potentials midway between those of the film's equilibria with its two neighbouring solids. In rev-vdW-DF2's tests of this slab with Cl, CO and an adatom, a finer k-mesh than the energies' moved an energy of adsorption by up to 0.02 eV (1.2%), and more held layers by 0.05 eV (3.8%), where the percentages are of those energies' mean size. The film is taken to be this form of the crystal, though it may grow in another, or be amorphous.", "method": "Plane-wave PAW DFT in our DFT code. rev-vdW-DF2 made the structures and vibrations, from starts that learned potentials proposed, and r²SCAN+rVV10, optB88-vdW and RPBE are single points on those structures. optB88-vdW is close kin to rev-vdW-DF2, so their agreement shows little. RPBE has no dispersion, so it binds large fragments too weakly, to the slab and to each other. A star marks what is adsorbed. Energies are electronic, with no zero-point energy unless they say so. PET-MAD ran with D3 dispersion. The slab is Rh48Si48, with its lowest 48 atoms held, in a cell of 1.58 nm² by 27.5 Å, with a dipole correction. Its k-mesh is 2×2 shifted for structures and 2×2 shifted for energies, which are extrapolated from a Gaussian smearing of 0.2 eV. Each energy had a search for lower electronic states. rev-vdW-DF2's also tested for a magnet, and the other methods have spin only where it found one. In a bond or a structure the slab's atoms are marked (s) and the layer's (l), and z is from the slab's highest atom under the layer alone. Atoms count as bonded within 1.22 times the sum of their covalent radii plus 0.1 Å, and hollows of different stacking aren't told apart. Wavenumbers are with the slab held still, so by the reduced mass the stretch of a bond to one of its atoms is too low, by up to about half where that atom is much the lighter. The layer is held still too, so the stretch of a heavy atom's bond to one of its light atoms can be several times too low. The layer's copies are spectators, and whatever the equation names is added to them. Every structure has that same count, which stay whole on the slab but are arranged anew, and its energy is taken against the layer alone, as its own search arranged it, which needn't be the lowest way. What is added can squeeze the spectators into the rest of a small cell, which can cost more than on a wide face at this coverage. Only a metal atom that is added, bare or in a complex, may bond to spectators, and not if one of its ligands is their like. Any other bond to one counts as another species, and so as another step. Whether such a layer would form, or last at a process's temperature, isn't tested here.", "the_layer_alone_in_rev-vdW-DF2": {"copies_by_their_bonds": {"Cl to 1 Si": 8, "Cl to 2 Rh": 6}}, "known_errors": ["Against 9 binding energies of H, O and small molecules on Ru, Rh and Ir, derived from measurements, the mean absolute error was 0.33 eV (29% of the mean size) in rev-vdW-DF2, 0.49 (43%) in r²SCAN+rVV10, 0.33 (29%) in optB88-vdW and 0.29 (25%) in RPBE. In rev-vdW-DF2, all of them were too strong. RPBE's error is mostly that of NH₃ and two alkanes, which it binds too weakly or not at all. In rev-vdW-DF2, 7 differences between them of over 0.2 eV (0.61 on average) were 25% off, and 100% had the right sign. So rev-vdW-DF2 missed our pass mark (0.2 eV and 25%, with differences under 50% off and 85% right in sign). Trends between faces are barely tested. No measured case had a halogen, a precursor or a large ligand, or was on Mo or a compound.", "That check is of clean faces. Among spectators only two values were checked, water's binding among O on Ru and CO's barrier to burning among O on Rh (with 0.44 of a layer, against the measured 0.5), and the mean absolute error was 0.18 eV (20% of the mean size) in rev-vdW-DF2, 0.33 (37%) in r²SCAN+rVV10, 0.18 (21%) in optB88-vdW and 0.27 (30%) in RPBE. These are too few for a pass.", "A lower arrangement may exist. A fragment that is no step's reactant has seldom had such a start.", "Of 161 random states and tops on covered faces, a search twice as long from another seed found one lower by over 0.1 eV for 29 (18%), by 1.12 eV at most, and only a higher one for 25. It found one for 1 of the 2 that had none.", "In 14 random cases with no spin in the narrower cells, VASP's r²SCAN+rVV10 gave the saddles' heights over their two ends within 0.008 eV of this program's on average (1.0% of their mean size), and 0.04 eV at worst."], "search": "The learned potential PET-MAD relaxed 56 starts, and then 32 changes to the lowest. The starts brought the free molecule down onto the layer or into a hole in it, or took its poses from the clean face, so a lower form may lie behind a barrier. Another learned potential relaxed the lowest again. DFT relaxed 5 of the proposed structures.", "reaction": "SiH4(g) → SiH4*", "its_energy_eV": {"covered": {"rev-vdW-DF2": -0.19, "r²SCAN+rVV10": -0.21, "optB88-vdW": -0.27, "RPBE": 0.23, "range": "0.50 eV, 222% of their mean size (0.08 eV without RPBE)", "signs": "differ, but only by RPBE's"}, "clean": {"rev-vdW-DF2": -0.42, "r²SCAN+rVV10": -0.51, "optB88-vdW": -0.37, "RPBE": 0.14}}, "rise_from_the_clean_face_eV": {"rev-vdW-DF2": 0.23, "r²SCAN+rVV10": 0.3, "optB88-vdW": 0.1, "RPBE": 0.09, "range": "0.21 eV, 117% of their mean size (0.20 eV without RPBE)", "signs": "agree"}, "in_rev-vdW-DF2": {"bonded": "it lies clear of the slab", "bonded_on_the_clean_face": "Si to 1 Rh; H to 1 Rh", "bonds_to_the_slab_Å": "none, and the nearest contact is 3.81 Å", "own_bonds_Å": {"Si1–H2": 1.49, "Si1–H3": 1.49, "Si1–H4": 1.49, "Si1–H5": 1.49}, "bader_charge_e": 0.01, "bader_charges_e": {"Si1": 2.62, "H2": -0.66, "H3": -0.66, "H4": -0.65, "H5": -0.65}, "work_function_eV": {"the_layer_alone": 6.07, "with_it": 6.09}, "wavenumbers_cm-1": "31 49 66 104 154 251 878 882 886 943 947 2164 2170 2173 2188", "to_the_nearest_spectators_Å": ["Si1–Cl(l) 3.51", "Si1–Cl(l) 3.65", "Si1–Cl(l) 3.87"], "structure_Å": "Si1 0.00 0.00 4.04; H2 -1.32 0.18 4.71; H3 0.77 -1.06 4.75; H4 0.76 1.28 4.08; H5 -0.22 -0.41 2.63; Cl(l) 2.82 -0.59 2.04; Cl(l) -1.92 2.39 2.06; Cl(l) -3.11 -1.01 1.97"}, "notes": ["SiH4* is bound differently on the clean face (Si to 1 Rh; H to 1 Rh), so the two faces' values are of unlike states."], "run_times": ["a search for a fragment's layers with the learned potential PET-MAD (116 atoms): 2,883 s on 16 vCPUs (AMD EPYC).", "anneals by molecular dynamics, and relaxations with a learned potential, and not DFT (110 atoms): 41 s on one shared H100.", "relaxations with a learned potential, and not DFT, 2 runs (110 to 115 atoms): 1 to 2 s each on one shared H100.", "rev-vdW-DF2 relaxation of a slab in our DFT code, 9 runs (110 to 115 atoms): 100 to 738 s each on 16 vCPUs (AMD EPYC, Intel Xeon).", "rev-vdW-DF2 single point on a slab in our DFT code, with a search for lower electronic states, 4 runs (110 to 115 atoms): 65 to 501 s each on 16 vCPUs (AMD EPYC, Intel Xeon).", "a search for a fragment's poses with the learned potential PET-MAD (101 atoms): 139 s on 16 vCPUs (AMD EPYC).", "a search for a fragment's poses among spectators with the learned potential PET-MAD (115 atoms): 301 s on 16 vCPUs (AMD EPYC).", "r²SCAN+rVV10 single point on a slab in our DFT code, with a search for lower electronic states, 2 runs (110 to 115 atoms): 171 to 309 s each on 16 vCPUs (AMD EPYC, Intel Xeon).", "optB88-vdW single point on a slab in our DFT code, with a search for lower electronic states, 2 runs (110 to 115 atoms): 49 to 51 s each on 16 vCPUs (AMD EPYC, Intel Xeon).", "RPBE single point on a slab in our DFT code, with a search for lower electronic states, 2 runs (110 to 115 atoms): 29 to 32 s each on 16 vCPUs (AMD EPYC).", "rev-vdW-DF2 force constants of an adsorbate by finite differences in our DFT code (115 atoms): 1,053 s on 16 vCPUs (Intel Xeon)."]}